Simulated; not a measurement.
{"material": "R-3m Y₂C(0001) on Fd-3m HfMo₂(111)", "family": "joints between two conductors", "design": {"substrate": "HfMo2", "film": "Y2C", "fit": 1}, "method": "One abrupt interface between two stoichiometric slabs in vacuum, at 0 K, with the film strained to the substrate. Indices are on the axes of each space group's standard setting. Each crystal was relaxed beforehand in r²SCAN+rVV10 in VASP. The learned potential PET-MAD ranked its faces and endings, and with D3 chose the arrangement, and but for magnetic metals and some other magnets set the film's thinning and inner displacements and each slab's far face, which DFT holds as they are. r²SCAN+rVV10 in our DFT code (PAW, 480 eV, dipole correction) relaxed up to 6 Å on each side of the interface, and the same atoms of each slab alone, for up to three pairs of endings. The values are those of the pair with the highest work of separation less the cost of its two cuts, which is the potential's less what the bare slabs gain in DFT.", "check_against_measurements": {"summary": "The works were compared with published values for 30 pairs. The 6 pairs of solid elements, whose values rest on estimated surface energies, were 0.27 J/m² off (root mean square), but the 24 of a metal on a carbide, nitride or boride, mostly measured as liquid drops and then raised by 28% (the median by which the solid metals' calculated surface energies exceed their liquids' measured surface tensions), were 1.3 J/m² too high on average, and their differences hardly beat predicting none (1.15 against 1.26 J/m²). The work functions of 41 faces, nearly all of elements, were 0.31 eV off, and 0.11 eV too low on average. Works between other compounds, and the distance, are unchecked. About a fifth of the library was added after this comparison: most of its magnets, ordered alloys and semimetals, every crystal of over 24 atoms, and those with Pr, Nd or a noble gas.", "properties": {"work of separation": {"bar": "missed, with an error in a change of 1.18 J/m², against a bar of 0.45 and 1.44 for predicting no change", "least_change_taken_as_resolved": "1.45 J/m²"}, "contact potential": {"bar": "missed, with an error in a change of 0.41 eV, against a bar of 0.30 and 0.82 for predicting no change", "least_change_taken_as_resolved": "0.45 eV"}}}, "warnings": ["Nothing tests how far the two crystals would react in time, or whether this interface could be grown. Other faces, endings or oxygen contents can give very different values."], "substrate": {"formula": "HfMo2", "space_group": "Fd-3m", "lattice_lengths_A": [7.535, 7.535, 7.535], "face": "(111)", "cells_in_the_ending": 1, "outer_planes_before_relaxing": "Mo₃, Hf at 1.6 Å, Mo at 2.2 Å, Hf at 2.7 Å", "on_the_relaxed_bare_face": "each element's outermost atom lies at a depth of 0.0 Å for Mo and 1.6 Å for Hf", "bare_work_function_eV": 4.76}, "film": {"formula": "Y2C", "space_group": "R-3m", "lattice_lengths_A": [3.61, 3.61, 18.305], "face": "(0001)", "cells_in_the_ending": 1, "outer_planes_before_relaxing": "Y, C at 1.3 Å, Y at 2.7 Å", "on_the_relaxed_bare_face": "each element's outermost atom lies at a depth of 0.0 Å for Y and 1.3 Å for C", "note": "The lattice lengths are the unstrained crystal's, and the bare levels the strained film's.", "bare_work_function_eV": 4.08}, "fit": "9 cells of Y₂C(0001) on 4 of HfMo₂(111), with [11-20] along [10-1], in 98.3 Å² and 126 atoms; the film is strained by −1.6% and −1.6% in the plane and +1.4% along its normal", "values": {"work_of_separation_J_per_m2": 3.12, "shortest_distance_across_A": 2.95, "contact_potential_eV": -0.68}, "standard_errors": {}, "definitions": {"work_of_separation_J_per_m2": "The energy to part the interface into two relaxed slabs, with the film still strained.", "shortest_distance_across_A": "The shortest distance between an atom of the substrate and one of the film.", "contact_potential_eV": "The film's work function less the substrate's, on the bare faces that join."}, "search": ["the learned potential PET-MAD, with D3's dispersion, relaxed 48 placings of 3 pairs of endings, and has a work of separation of 3.14 J/m² for this one", "HfMo₂ ends, before relaxing and in one cell of its face, in Mo₃, Hf at 1.6 Å, Mo at 2.2 Å, Hf at 2.7 Å", "Y₂C ends, before relaxing and in one cell of its face, in Y, C at 1.3 Å, Y at 2.7 Å"], "other_endings": ["in the same DFT with HfMo₂ ending in Hf, Mo at 0.5 Å, Hf at 1.1 Å, Mo₃ at 2.7 Å, which ranks 0.56 J/m² behind: contact potential +0.36 eV and work of separation 2.60 J/m², with a bare work function of 3.71 eV for HfMo₂ and Y–Mo nearest across (its joined cell's furthest atom, of Hf, moved 0.29 Å)", "in the same DFT with HfMo₂ ending in Hf, Mo₃ at 1.6 Å, which ranks 1.29 J/m² behind: contact potential +1.02 eV and work of separation 2.05 J/m², with a bare work function of 3.06 eV for HfMo₂ and C–Hf nearest across (its joined cell's furthest atom, of C, moved 0.80 Å)"], "bonding": "shortest distance across 2.95 Å (Y–Mo, the film's atom first); contacts within 1.17 times their covalent radii and 0.7 Å of both atoms' shortest: Y–Mo 24.4 per nm² at 2.95–3.75 Å", "structure": {"cell_A": [[10.656, 0.0, 0.0], [-5.328, 9.229, 0.0], [0.0, 0.0, 35.84]], "symbols": "Hf Mo Hf Mo Mo Mo Hf Mo Hf Mo Mo Mo Hf Mo Hf Mo Mo Mo Hf Mo Hf Mo Mo Mo Hf Mo Hf Mo Mo Mo Hf Mo Hf Mo Mo Mo Hf Mo Hf Mo Mo Mo Hf Mo Hf Mo Mo Mo Hf Mo Hf Mo Mo Mo Hf Mo Hf Mo Mo Mo Hf Mo Hf Mo Mo Mo Hf Mo Hf Mo Mo Mo Y C Y Y C Y Y C Y Y C Y Y C Y Y C Y Y C Y Y C Y Y C Y Y C Y Y C Y Y C Y Y C Y Y C Y Y C Y Y C Y Y C Y Y C Y", "substrate_atoms": 72, "positions_from_the_learned_potential_A": [[2.67, 1.55, 6.54], [0.01, 0.0, 6.95], [0.01, 3.08, 7.47], [4.0, 0.77, 9.07], [1.34, 0.77, 9.07], [2.67, 3.07, 9.07], [0.0, 3.08, 10.7], [2.66, 1.54, 11.22], [-0.0, 0.0, 11.76], [1.33, 2.31, 13.41], [9.32, 2.3, 13.4], [2.66, 0.0, 13.38], [5.33, 9.21, 14.99], [0.0, 3.07, 15.54], [2.65, 1.55, 16.12], [-1.42, 3.88, 17.64], [1.48, 3.93, 17.65], [-0.01, 1.39, 17.65], [0.0, 6.16, 6.54], [-2.66, 4.62, 6.95], [-2.66, 7.7, 7.47], [1.34, 5.38, 9.07], [-1.33, 5.38, 9.07], [0.0, 7.69, 9.07], [-2.66, 7.69, 10.7], [0.0, 6.15, 11.22], [7.99, 4.61, 11.76], [-1.32, 6.91, 13.38], [6.66, 6.92, 13.38], [-0.0, 4.61, 13.41], [7.98, 4.62, 14.99], [-2.67, 7.68, 15.49], [-0.01, 6.14, 16.13], [-3.96, 8.44, 17.67], [-1.28, 8.49, 17.62], [-2.67, 6.16, 17.67], [8.0, 1.55, 6.54], [5.34, 0.0, 6.95], [5.34, 3.08, 7.47], [9.33, 0.77, 9.07], [6.67, 0.77, 9.07], [8.0, 3.07, 9.07], [5.33, 3.08, 10.7], [7.99, 1.54, 11.22], [5.33, 0.0, 11.76], [6.67, 2.3, 13.38], [3.99, 2.3, 13.38], [7.99, 0.01, 13.39], [5.32, 0.0, 14.99], [5.33, 3.08, 15.49], [8.0, 1.54, 16.12], [4.03, 3.81, 17.67], [6.66, 3.83, 17.67], [5.32, 1.47, 17.63], [5.33, 6.16, 6.54], [2.67, 4.62, 6.95], [2.67, 7.7, 7.47], [6.67, 5.38, 9.07], [4.0, 5.38, 9.07], [5.33, 7.69, 9.07], [2.67, 7.69, 10.7], [5.33, 6.15, 11.22], [2.66, 4.61, 11.76], [4.0, 6.92, 13.38], [1.32, 6.92, 13.38], [5.33, 4.62, 13.38], [2.68, 4.63, 14.99], [2.67, 7.69, 15.49], [5.33, 6.15, 16.12], [1.23, 8.5, 17.62], [3.96, 8.45, 17.66], [2.65, 6.2, 17.67], [5.32, 2.06, 29.3], [3.54, 1.04, 27.98], [3.55, 3.08, 26.59], [3.51, 1.06, 23.15], [3.53, 3.08, 21.81], [5.32, 2.06, 20.49], [8.88, 2.06, 29.3], [7.1, 1.04, 27.98], [7.1, 3.08, 26.59], [7.12, 1.06, 23.16], [7.09, 3.09, 21.83], [8.83, 2.04, 20.24], [1.77, 2.06, 29.3], [-0.01, 1.04, 27.98], [-0.0, 3.08, 26.59], [-0.02, 1.09, 23.04], [-0.02, 3.09, 21.66], [1.8, 2.05, 20.24], [1.77, 8.21, 29.3], [-0.01, 7.19, 27.98], [5.33, 0.01, 26.59], [-0.02, 7.16, 23.15], [5.31, 0.02, 21.93], [1.75, 8.23, 20.48], [5.32, 8.21, 29.3], [3.54, 7.19, 27.98], [8.88, 0.01, 26.59], [3.53, 7.2, 23.14], [8.86, 0.03, 21.82], [5.31, 8.23, 20.43], [-1.78, 8.21, 29.3], [-3.56, 7.19, 27.98], [1.77, 0.01, 26.59], [-3.57, 7.19, 23.14], [1.76, 0.03, 21.82], [-1.79, 8.22, 20.49], [3.55, 5.14, 29.3], [1.77, 4.11, 27.98], [1.77, 6.16, 26.59], [1.72, 4.1, 23.04], [1.74, 6.17, 21.81], [3.53, 5.14, 20.43], [7.1, 5.14, 29.3], [5.32, 4.11, 27.98], [5.33, 6.16, 26.59], [5.31, 4.12, 23.14], [5.31, 6.17, 21.83], [7.09, 5.14, 20.43], [-0.0, 5.14, 29.3], [-1.78, 4.11, 27.98], [-1.78, 6.16, 26.59], [-1.75, 4.1, 23.04], [-1.79, 6.17, 21.81], [-0.01, 5.19, 20.24]], "relaxed_positions_A": [[2.67, 1.55, 6.54], [0.01, 0.0, 6.95], [0.01, 3.08, 7.47], [4.0, 0.77, 9.07], [1.34, 0.77, 9.07], [2.67, 3.07, 9.07], [0.0, 3.08, 10.7], [2.66, 1.54, 11.22], [0.0, 0.0, 11.76], [1.32, 2.31, 13.41], [9.33, 2.32, 13.42], [2.65, 0.01, 13.4], [5.32, 9.23, 15.03], [-0.01, 3.08, 15.6], [2.66, 1.54, 16.18], [-1.51, 3.95, 17.7], [1.45, 3.88, 17.65], [0.03, 1.41, 17.65], [0.0, 6.16, 6.54], [-2.66, 4.62, 6.95], [-2.66, 7.7, 7.47], [1.34, 5.38, 9.07], [-1.33, 5.38, 9.07], [0.0, 7.69, 9.07], [-2.66, 7.69, 10.7], [0.0, 6.15, 11.22], [7.99, 4.61, 11.76], [-1.33, 6.91, 13.39], [6.65, 6.92, 13.4], [-0.01, 4.61, 13.42], [7.97, 4.63, 15.03], [-2.68, 7.69, 15.51], [-0.01, 6.13, 16.18], [-3.99, 8.45, 17.75], [-1.25, 8.47, 17.62], [-2.66, 6.23, 17.71], [8.0, 1.55, 6.54], [5.34, 0.0, 6.95], [5.34, 3.08, 7.47], [9.33, 0.77, 9.07], [6.67, 0.77, 9.07], [8.0, 3.07, 9.07], [5.33, 3.08, 10.7], [7.99, 1.54, 11.22], [5.33, 0.0, 11.76], [6.67, 2.31, 13.39], [3.98, 2.31, 13.4], [7.99, 0.01, 13.4], [5.33, -0.0, 15.01], [5.32, 3.09, 15.51], [8.01, 1.56, 16.18], [4.01, 3.84, 17.75], [6.6, 3.8, 17.71], [5.36, 1.46, 17.62], [5.33, 6.16, 6.54], [2.67, 4.62, 6.95], [2.67, 7.7, 7.47], [6.67, 5.38, 9.07], [4.0, 5.38, 9.07], [5.33, 7.69, 9.07], [2.67, 7.69, 10.7], [5.33, 6.15, 11.22], [2.66, 4.61, 11.76], [4.0, 6.92, 13.4], [1.32, 6.91, 13.4], [5.32, 4.62, 13.4], [2.67, 4.62, 15.02], [2.67, 7.69, 15.52], [5.31, 6.16, 16.22], [1.28, 8.49, 17.71], [3.95, 8.47, 17.7], [2.63, 6.18, 17.7], [5.19, 2.14, 29.34], [3.41, 1.11, 28.02], [3.41, 3.16, 26.63], [3.5, 1.06, 23.22], [3.53, 3.09, 21.89], [5.3, 2.09, 20.57], [8.74, 2.14, 29.34], [6.96, 1.11, 28.02], [6.96, 3.16, 26.63], [7.1, 1.07, 23.22], [7.08, 3.09, 21.88], [8.81, 2.04, 20.3], [1.64, 2.14, 29.34], [-0.14, 1.11, 28.02], [-0.14, 3.16, 26.63], [-0.03, 1.1, 23.12], [-0.02, 3.1, 21.74], [1.79, 2.05, 20.31], [1.64, 8.29, 29.34], [-0.14, 7.27, 28.02], [5.19, 0.09, 26.63], [-0.04, 7.17, 23.22], [5.3, 0.02, 21.98], [1.77, 8.22, 20.6], [5.19, 8.29, 29.34], [3.41, 7.27, 28.02], [8.74, 0.09, 26.63], [3.52, 7.2, 23.23], [8.85, 0.03, 21.9], [5.3, 8.22, 20.52], [-1.92, 8.29, 29.34], [-3.7, 7.27, 28.02], [1.64, 0.09, 26.63], [-3.58, 7.2, 23.21], [1.76, 0.03, 21.89], [-1.82, 8.21, 20.57], [3.41, 5.21, 29.34], [1.63, 4.19, 28.02], [1.64, 6.24, 26.63], [1.7, 4.1, 23.11], [1.74, 6.17, 21.9], [3.53, 5.15, 20.52], [6.96, 5.21, 29.34], [5.18, 4.19, 28.02], [5.19, 6.24, 26.63], [5.3, 4.12, 23.21], [5.3, 6.17, 21.91], [7.08, 5.15, 20.49], [-0.14, 5.21, 29.34], [-1.92, 4.19, 28.02], [-1.92, 6.24, 26.63], [-1.76, 4.1, 23.1], [-1.79, 6.18, 21.88], [-0.02, 5.2, 20.3]], "largest_force_eV_per_A": 0.05}, "run_times": ["structure search with the learned potential PET-MAD and D3 (126 atoms): 296 s on 16 vCPUs (AMD EPYC).", "r²SCAN+rVV10 relaxation of a slab in our DFT code, 5 runs (54 to 126 atoms): 293 to 4,005 s each on 16 vCPUs (Intel Xeon).", "r²SCAN+rVV10 single point of a slab in our DFT code, 4 runs (54 to 126 atoms): 191 to 3,011 s each on 16 vCPUs (Intel Xeon).", "r²SCAN+rVV10 relaxation of a slab in our DFT code, 3 runs (72 atoms): 58 to 1,166 s each on 16 vCPUs (AMD EPYC, Intel Xeon).", "r²SCAN+rVV10 single point of a slab in our DFT code, 3 runs (72 atoms): 81 to 154 s each on 16 vCPUs (AMD EPYC, Intel Xeon)."]}